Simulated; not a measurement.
{"formula": "Pa3PuO8", "space_group": "Pm-3m", "property": "magnetic ground state among collinear orders", "method": {"name": "r²SCAN", "program": "dft", "known_error": "On compounds of Ce, Yb and the actinides in our tests, it told rightly whether a magnet has a net moment or is an antiferromagnet in 29 of 41, and gave moments to 30 of 43 that have no magnetic order."}, "notes": ["The moments are spins alone, and a site's is that within a sphere whose radius is about 0.4 of its atom's shortest bond.", "The values with spin–orbit coupling rest on a further run, with no atom moved and the spins started along c. All the others leave it out. A small change in an actinide's spin doesn't show that the coupling matters little.", "The polarisation is averaged over about 0.1 eV.", "Few compounds of Pa have been made, so a missing competing phase is likelier than usual.", "A partly filled 5f shell has several states in r²SCAN, and a calculation can end in one that is up to 0.1 eV per atom above the lowest, with another gap and another ranking of the magnetic orders.", "The moments on protactinium and plutonium are the spins alone, without the orbital moment, which opposes the spin and is usually as large or larger. The real moments on protactinium and plutonium, and their order, may be quite different, or they may vanish. With five 5f electrons plutonium's real moment is about 1 μB at most, and with six it is zero, so a larger spin here doesn't mean a larger real moment.", "r²SCAN can give a metal moments that are too large, or that the real one lacks, and can choose the wrong order."], "caution": "Some of these results are doubtful; see the notes after them.", "structure": {"cell": {"a": 5.449}, "sites": [["Pa", "3c", 0, 0.5, 0.5], ["Pu", "1a", 0, 0, 0], ["O", "8g", 0.2559, 0.2559, 0.2559]], "relaxed_in": "r²SCAN", "starting_structure": "a calculated one from the Alexandria database"}, "values": {"magnetic_order": "ferromagnetic", "kind_of_order_is_decided_in_this_method": false, "net_moment_μB_per_formula_unit": 7.0, "magnetisation_T": 0.5, "site_moments_μB": {"Pa": 0.5, "Pu": 4.45}, "spin_polarisation_at_fermi_level_percent": 92, "whole_band_gap_of_the_insulating_spin_eV": 4.1, "with_spin_orbit": {"sizes_of_spin_moments_μB": {"Pa": 0.17, "Pu": 4.23}, "net_spin_moment_μB_per_formula_unit": 5.47}, "without_it_on_the_same_k_points": {"sizes_of_spin_moments_μB": {"Pa": 0.5, "Pu": 4.45}, "net_spin_moment_μB_per_formula_unit": 7.0}, "list_of_orders": [{"order": "parallel spins", "energy_meV_per_magnetic_atom": 0}, {"order": "parallel spins (0.1 μB on Pa)", "energy_meV_per_magnetic_atom": 5.4}, {"order": "spins opposed in none of the Pa–Pa pairs at 3.85 Å, 2/5 of the Pa–Pu pairs at 3.85 Å and 1/3 of the Pu–Pu pairs at 5.45 Å (0.3 μB on only 5/6 of the Pa)", "energy_meV_per_magnetic_atom": 8.1}]}, "ground_state": {"method": "r²SCAN", "program": "dft", "energy_above_hull_meV_per_atom": 0}, "notes_on_the_results": {"notes": ["By their coarse meshes of k-points, the list's energies can be several meV off.", "The magnetic order is undecided, since the lowest states are too close to rank with confidence. One of them has opposed spins and no net moment, and the values are for another.", "This is the lowest state found from 15 collinear starts. The list's distances and energies, per Pa or Pu atom, are from rougher runs with fewer k-points, on one structure close to the final one. With the two compared states relaxed and with the full k-points, the best other state (spins opposed in 2/3 of the Pu–Pu pairs at 5.45 Å) lies 3.5 meV per Pa or Pu atom higher. The list leaves out further states, from +10.2 up.", "Parallel spins gain 12.9 meV per Pa or Pu atom on leaving the crystal's symmetry, under which the electrons share a degenerate level's orbitals equally. That comes from filling some of those orbitals rather than others, together with the distortion, and mostly from the filling if the atoms hardly move.", "Spin–orbit coupling, which the search of orders leaves out, splits an f shell's levels by itself, so the real crystal may gain nothing by distorting.", "It is a half-metal, with its gap in the minority spin. The polarisation's average reaches an edge of that gap, so the polarisation isn't a half-metal's 100% in the other spin, and the crystal may only be near one. r²SCAN puts the filled 5f levels of protactinium and plutonium too high and the empty ones too low, which can close a gap, and then makes its magnetic order and spin polarisation unreliable. Such salts are usually insulators, so the real crystal may well have a gap.", "Spin–orbit coupling takes the ground state's density of states at the Fermi level from 0.48 to 0.59 per eV per atom."]}}